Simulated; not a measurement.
{"formula": "RbTl2MoBr8", "space_group": "P2/m", "property": "magnetic ordering temperature, exchange couplings and magnons", "method": {"name": "r²SCAN+U+rVV10 (U = 2.7 eV on Mo) fit to collinear orders' energies, with a classical Monte Carlo", "program": "The DFT code and UppASD 6.0.2", "known_error": "On oxides and fluorides with a U it was mostly too low, and came within a quarter of the measured ordering temperature for 7 of 9 in our first test but only 1 of 11 in a second, where it gave 0.1 to 2 times the measured one, and it was far too high for a ferromagnetic iodide."}, "notes": ["These values belong to the calculated collinear order, which may well not be the real one, and another order would have others.", "The couplings are from the energies of collinear orders, with the relaxed crystal held. 14 runs were made, in cells of up to 24 atoms. The k-meshes have 24 to 36 points.", "The Curie–Weiss temperature is much rougher than an ordering temperature, and can have the wrong sign where couplings compete.", "With the same couplings, quantum spins S would have mean-field and Curie–Weiss temperatures (S + 1)/S times as large as these classical ones.", "With a U the couplings and magnons may still be too strong. Classical spins order too low, which can hide that in the temperature.", "The values leave out spin–orbit coupling.", "The remaining notes are on the crystal's structure and ground state.", "r²SCAN+U+rVV10 can choose the wrong magnetic order, or give one to a crystal that really has none."], "caution": "Some of these results are doubtful; see the notes after them.", "structure": {"cell": {"a": 6.363, "b": 9.264, "c": 7.188, "beta": 111.86}, "sites": [["Rb", "1a", 0, 0, 0], ["Tl", "2k", 0, 0.2481, 0.5], ["Mo", "1b", 0, 0.5, 0], ["Br", "2m", 0.2966, 0, 0.6901], ["Br", "2n", 0.2437, 0.5, 0.7814], ["Br", "4o", 0.2584, 0.3032, 0.2341]], "relaxed_in": "r²SCAN+U+rVV10 (U = 2.7 eV on Mo)", "starting_structure": "a calculated one from the Alexandria database"}, "values": {"neel_temperature_K": null}, "ground_state": {"method": "r²SCAN+U+rVV10", "program": "dft", "energy_above_hull_meV_per_atom": 72, "magnetic_order": "antiferromagnetic", "kind_of_order_is_decided_in_this_method": false}, "notes_on_the_results": {"notes": ["The fit is too poor for any of the figures below to be given as a value. Such a misfit comes from couplings of more than two spins, from orbitals that are filled differently in different orders, or from longer couplings than could be fitted.", "They are fitted to E = −Σ J e·e over pairs of unit vectors, so a positive J favours parallel spins. There are 4 couplings, out to 9.3 Å, which take in those of longer bonds. Of the couplings, 2 are too small to tell from none, and taken as none. The fit misses the energies by 12 meV per spin, where those energies span 150 meV per spin. The spins are Mo 1.3 μB, as their shares of the net moment when all are parallel.", "The chief couplings in meV, each with the first atom's number of such neighbours and how their spins lie: Mo–Mo +58.4 (2 at 7.19 Å, parallel), −14.0 (2 at 9.26 Å, opposed).", "All of one atom's couplings add up to: Mo +145 meV. In such a sum each counts as positive where it favours this order. In the model, parallel spins lie 28 meV per spin above this order, with the structure held.", "In the model this order is stable against every small turn, so no spiral, canting or other order lies lower.", "In a classical Monte Carlo (UppASD) it orders at 196 K, against 561 K in mean field. In one direction its order has next to no stiffness, since its layers or chains are hardly coupled or since couplings cancel, and a lone layer or chain of such spins never quite orders. So the Monte Carlo's figure is only an estimate: the temperature at which the order spreads across the finite sample that was simulated, or across one of its layers. Whether and where the real crystal orders would depend on its anisotropy and on quantum fluctuations, which are left out. The Curie–Weiss temperature is +343 K for these classical spins.", "Magnons, by UppASD's linear spin-wave theory without anisotropy: their band is 390 meV wide, and long waves travel at 94 km/s in the fastest direction. The long waves' speed in the slowest direction couldn't be settled.", "The remaining notes are on the crystal's structure and ground state.", "The gap in r²SCAN+U+rVV10 may be too narrow, but a U on Mo or W can also open a gap in a crystal that is really a metal."]}, "run_times": {"this_property": ["r²SCAN+U+rVV10 single point, 14 runs (24 atoms, spin-polarised): from 15 s to 36 s (both of those: 24 k-points) on 16 vCPUs (Intel Xeon), summing to 5.2 min.", "UppASD, classical Heisenberg Monte Carlo temperature scan with the model's ground state and spin waves (2 spins and 4 couplings per cell, supercells of some thousands of spins): 19 s on 16 vCPUs (AMD EPYC).", "Together these used 88 vCPU-minutes."]}}